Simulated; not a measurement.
{"formula": "KCuZrSe3", "space_group": "Cmcm", "property": "Seebeck coefficient against doping and temperature", "of": {"carriers": "electrons"}, "method": {"name": "Boltzmann equation at a constant relaxation time, on r²SCAN's bands with spin–orbit coupling", "program": "The DFT code and BoltzTraP2 26.3.1", "known_error": "In our tests on 18 doped crystals with gaps under 1 eV in r²SCAN, it missed 76 measured coefficients by 24 μV/K in the median, and nine in ten by under 100. Our checks add no k-points between the lines that a note describes, so a value can occasionally be off by several times what they show, above all where many bands cross near an edge, as in a supercell."}, "notes": ["The undoped values hang on the gap, and the coefficient above all on the assumption that electrons and holes have the same relaxation time. At 300 K they hold only for a perfect crystal, since a real one's defects can outnumber so few carriers.", "Each mass is that of one parabolic band with as many electrons and the same conductivity or Seebeck coefficient. Those are of the electrons alone, and count the undoped crystal's own among them.", "While one sign of carrier conducts, the coefficient depends on how the relaxation time changes with energy, and not on its length. The second set of values has scattering in proportion to the density of states, which in doped crystals missed measurements by more, nearly always falling short, and sometimes had the wrong sign.", "The highest power factor is sought among the dopings of 10¹⁷ to 10²¹ per cm³ that give the coefficient the carriers' own sign, and leave the Fermi level within 0.5 eV of the gap.", "Doping only moves the Fermi level in the static crystal's bands, which is crude at 10²¹ per cm³. Phonon drag and polarons are left out, and whether the crystal can be so doped or so heated isn't calculated.", "The remaining notes are on the crystal's structure and ground state.", "r²SCAN puts Cu's and Ag's filled d levels too high, so such a compound's gap is typically 0.6 to 1.1 eV too narrow, and can close."], "caution": "Some of these results are doubtful; see the notes after them.", "structure": {"cell": {"a": 3.898, "b": 14.682, "c": 10.206}, "sites": [["K", "4c", 0, 0.2519, 0.25], ["Cu", "4c", 0, 0.5328, 0.25], ["Zr", "4a", 0, 0, 0], ["Se", "4c", 0, 0.9328, 0.25], ["Se", "8f", 0, 0.3765, 0.5541]], "relaxed_in": "r²SCAN", "starting_structure": "a calculated one from the Materials Project"}, "values": {"net_doping_per_cm3": [1e+18, 1e+19, 1e+20, 1e+21], "seebeck_coefficient_microvolt_per_K": {"300 K": [-613, -416, -227, -57], "600 K": [-172, -463, -289, -90], "900 K": [-5, -159, -304, -115]}, "seebeck_coefficient_with_scattering_by_density_of_states_microvolt_per_K": {"300 K": [-533, -339, -172, -80], "600 K": [210, -385, -276, -104], "900 K": [197, 91, -275, -116]}, "seebeck_coefficient_by_axis_microvolt_per_K": {"a": {"300 K": [-619, -422, -231, -58], "600 K": [-256, -472, -291, -90], "900 K": [-81, -223, -307, -112]}, "b": {"300 K": [-512, -315, -126, -9], "600 K": [-250, -384, -202, -43], "900 K": [-81, -195, -239, -76]}, "c": {"300 K": [-558, -360, -168, 2], "600 K": [460, -201, -237, -118], "900 K": [376, 353, -198, -261]}}, "conductivity_over_relaxation_time_1e18_per_ohm_m_s": {"300 K": [0.04, 0.4, 3.9, 35], "600 K": [0.1, 0.38, 3.6, 33], "900 K": [0.8, 0.84, 3.5, 31]}, "conductivity_over_relaxation_time_by_axis_1e18_per_ohm_m_s": {"a": {"300 K": [0.11, 1.1, 11, 100], "600 K": [0.27, 1.1, 11, 97], "900 K": [2.0, 2.2, 10, 90]}, "b": {"300 K": [0.0047, 0.045, 0.33, 0.71], "600 K": [0.0048, 0.02, 0.17, 0.68], "900 K": [0.024, 0.027, 0.12, 0.63]}, "c": {"300 K": [0.0039, 0.039, 0.34, 1.1], "600 K": [0.036, 0.028, 0.21, 1.1], "900 K": [0.4, 0.28, 0.23, 1.8]}}, "undoped_seebeck_coefficient_microvolt_per_K": {"300 K": 150, "600 K": 45, "900 K": 13}, "undoped_seebeck_coefficient_with_scattering_by_density_of_states_microvolt_per_K": {"300 K": 650, "600 K": 332, "900 K": 206}, "undoped_seebeck_coefficient_by_axis_microvolt_per_K": {"a": {"300 K": null, "600 K": -46, "900 K": -63}, "b": {"300 K": -197, "600 K": -79, "900 K": -66}, "c": {"300 K": 818, "600 K": 492, "900 K": 377}}, "undoped_conductivity_over_relaxation_time_1e18_per_ohm_m_s": {"300 K": 0.00033, "600 K": 0.1, "900 K": 0.8}, "undoped_conductivity_over_relaxation_time_by_axis_1e18_per_ohm_m_s": {"a": {"300 K": 0.0008, "600 K": 0.25, "900 K": 2.0}, "b": {"300 K": 2.7e-05, "600 K": 0.0043, "900 K": 0.024}, "c": {"300 K": 0.00017, "600 K": 0.052, "900 K": 0.42}}, "undoped_carriers_of_each_sign_per_cm3": {"300 K": 3300000000000000.0, "600 K": 1.1e+18, "900 K": 1e+19}, "fermi_level_above_the_conduction_band_bottom_eV": {"300 K": [-0.11, -0.05, 0.02, 0.14], "600 K": [-0.25, -0.16, -0.04, 0.14], "900 K": [-0.29, -0.25, -0.11, 0.13]}, "conductivity_mass_in_electron_masses": {"300 K": [0.7, 0.71, 0.72, 0.8], "600 K": [0.77, 0.77, 0.78, 0.85], "900 K": [0.83, 0.83, 0.83, 0.91]}, "seebeck_mass_in_electron_masses": {"300 K": [2.5, 2.5, 2.6, 1.9], "600 K": [2.2, 2.2, 2.2, 1.6], "900 K": [null, 1.8, 1.8, 1.4]}, "highest_power_factor_over_relaxation_time_1e10_W_per_m_K2_s": {"300 K": 24, "600 K": 41, "900 K": 51}, "doping_at_that_power_factor_per_cm3": {"300 K": 3e+20, "600 K": 4e+20, "900 K": 5e+20}, "seebeck_coefficient_at_that_power_factor_microvolt_per_K": {"300 K": -149, "600 K": -178, "900 K": -183}, "gap_of_these_bands_eV": 0.48}, "ground_state": {"method": "r²SCAN", "program": "dft", "energy_above_hull_meV_per_atom": 0, "magnetic_order": "none"}, "notes_on_the_results": {"notes": ["The undoped crystal's own electrons and holes change the coefficient by 10 μV/K or more up to 10¹⁹ per cm³ at 600 K and up to 10²⁰ at 900 K, and the second set's often at heavier doping and lower temperature too. Those values hang on the gap, and on giving electrons and holes the same relaxation time. r²SCAN usually makes a gap too narrow. HSE06 gives these bands a gap of 0.96 eV.", "The bands have a gap of 0.48 eV, against a gap of 0.51 eV without spin–orbit coupling.", "Within 0.3 eV of their bottom, the conduction bands have minima at Γ (one valley), at the zone-boundary point k = (0, 1, 0) (one valley, 0.02 eV higher) and at the zone-boundary point k = (0, 0, 0.5) (one valley, 0.07 eV higher). Here k is in the reciprocal axes of the conventional cell. Valleys with a barrier of under 15 meV between them count as one. Where two bands cross, the interpolation can make the crossing look like a valley.", "The sums count the calculated bands' states within 1.2 eV of the band edges, with BoltzTraP2's limit on the Fermi function's argument (fd._FD_XMAX) set to 60. For the second set, our script finds the mean squared velocity at each energy in bins of 0.005 meV, on up to eight randomly shifted k-meshes.", "BoltzTraP2 interpolated the bands from 457 k-points that symmetry leaves distinct, and misses further points near the edges by about 1 meV. The crystal's lattice planes lie up to 10.2 Å apart, so each k-point near a band edge was put on a line of 12 across the zone, at right angles to those planes. As a check, the sums were repeated with lines of half as many, and with a Fourier series that is smoother from one line to the next, each time with other random shifts. That changes the given tables of Seebeck coefficients and conductivities by 4% or less, with a coefficient's size taken as at least 86 μV/K and at most 500. Any that it changes by over 5%, or doesn't give, is null, as is an axis's coefficient wherever its conductivity is. So is any mass or power factor that rests on one, or itself changes by over 10%, or whose best doping isn't settled. A Seebeck mass is also null where the coefficient is under 10 μV/K in size.", "The values without an axis are for grains of all orientations side by side. It can conduct under 5% as well along b and along c as it does at best, so the coefficient there is of little use, and a few carriers of the other sign can set it."]}, "run_times": {"this_property": ["r²SCAN+SOC single point with band energies, 3 runs (12 atoms, 81 k-points): from 24 s (bands at 34 k-points) to 71 s (bands at 183 k-points) on 16 vCPUs (AMD EPYC), summing to 2.3 min.", "r²SCAN+SOC single point with band energies (12 atoms, 81 k-points, bands at 183 k-points): 95 s on 16 vCPUs (Intel Xeon).", "BoltzTraP2, band interpolation and Boltzmann transport, 3 runs (12 atoms, 12 bands): from 13 s (457 irreducible k-points) to 16 s (346 irreducible k-points) on 4 vCPUs (AMD EPYC), summing to 44 s.", "BoltzTraP2, band interpolation and search for valleys (12 atoms, 12 bands, 280 irreducible k-points): 2 s on 4 vCPUs (AMD EPYC).", "Together these used 65 vCPU-minutes."]}}